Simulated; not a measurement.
{"formula": "BaLa2Sc2O7", "space_group": "P4_2/mnm", "property": "band gap", "method": {"name": "HSE06, without phonons or spin–orbit coupling, but for the values that name the coupling", "program": "dft"}, "notes": ["HSE06's band edges were sought on its k-mesh, at points where the ground state's bands lie at or near their edges, and where its own levels pointed to a narrower gap. So a place that symmetry doesn't fix is usually taken from those bands, and is only rough.", "Coordinates of k are in the reciprocal axes of the conventional cell."], "structure": {"cell": {"a": 5.824, "c": 20.663}, "sites": [["Ba", "4f", 0.2418, 0.2418, 0], ["La", "8j", 0.23, 0.23, 0.1836], ["Sc", "8j", 0.2443, 0.2443, 0.4007], ["O", "4e", 0, 0, 0.0942], ["O", "4e", 0, 0, 0.376], ["O", "4g", 0.2813, 0.7187, 0], ["O", "8h", 0, 0.5, 0.11], ["O", "8j", 0.305, 0.305, 0.2921]], "relaxed_in": "r²SCAN", "starting_structure": "a calculated one from the Materials Project"}, "values": {"band_gap_eV": 5.33, "gap_type": "indirect", "valence_top_at": "near k = (0.29, 0.29, 0)", "conduction_bottom_at": "Γ", "least_direct_gap_eV": 5.37, "least_direct_gap_at": "Γ", "band_gap_with_spin_orbit_eV": 5.31}, "ground_state": {"method": "r²SCAN", "program": "dft", "energy_above_hull_meV_per_atom": 0, "band_gap_eV": 4.24, "magnetic_order": "none"}, "notes_on_the_results": {"notes": ["The gap with spin–orbit coupling is HSE06's, less the 0.02 eV that the coupling takes from the gap in r²SCAN on this structure."], "on_the_method": {"known_error": "In our tests on crystals other than halides to which it gave 4 to 6 eV, HSE06 missed 14 measured band gaps by 0.4 eV on average, nearly always too narrow, and 28 edges of absorption by as much, either way."}}, "run_times": {"this_property": ["HSE06 single point with band energies (48 atoms, 16 k-points, bands at 2 k-points): 5.1 min on 32 vCPUs (Intel Xeon).", "r²SCAN+SOC single point with band energies (48 atoms, 16 k-points, with a search for the band edges): 76 min on 16 vCPUs (AMD EPYC).", "Together these used 23 vCPU-hours.", "Of these, the runs added for a study of the band edges with spin–orbit coupling used 20 vCPU-hours."]}}